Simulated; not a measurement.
{"formula": "TlAg2GaF6", "space_group": "R-3", "property": "electric field gradients and quadrupole couplings", "method": {"name": "r²SCAN", "program": "dft", "known_error": "In our tests on 74 crystals, 83 quadrupole couplings of various elements lay typically 10% from the measured ones, and within 25% four times in five, though small ones can be far off."}, "notes": ["The gradients are for atoms at rest. Vzz is the tensor's principal value of largest size. A coupling is the size of eQVzz/h, for the isotope's tabulated quadrupole moment Q (Stone, IAEA, INDC(NDS)-0833, 2021).", "Spin–orbit coupling is left out, which can move the gradients at and beside Tl. In our tests it moved some heavy elements' by next to nothing, and Bi's in Bi₂Se₃ by over half.", "We haven't compared a gradient at Tl with measurement, so the known error doesn't cover it.", "The remaining notes are on the crystal's structure and ground state.", "r²SCAN puts Cu's and Ag's filled d levels too high, so such a compound's gap is typically 1 to 2 eV too narrow, and can close.", "With spin–orbit coupling a gap in r²SCAN is usually too narrow, so it needn't be nearer the real one than the gap without."], "values": {"sites": {"Tl": {"Vzz_1e21_V_per_m2": 5.89, "asymmetry": 0.0}, "Ag": {"Vzz_1e21_V_per_m2": 7.35, "asymmetry": 0.0}, "Ga": {"Vzz_1e21_V_per_m2": 0.129, "asymmetry": 0.0, "Vzz_axis": "along c", "isotope": "69Ga", "quadrupole_coupling_size_MHz": 0.532, "highest_NQR_line_MHz": 0.266}, "F": {"Vzz_1e21_V_per_m2": 8.29, "asymmetry": 0.33}}}, "structure": {"cell": {"a": 6.196, "c": 13.946}, "sites": [["Tl", "3a", 0, 0, 0], ["Ag", "6c", 0, 0, 0.2616], ["Ga", "3b", 0, 0, 0.5], ["F", "18f", 0.0104, 0.2548, 0.4214]], "relaxed_in": "r²SCAN", "starting_structure": "a calculated one from the Alexandria database"}, "ground_state": {"method": "r²SCAN", "program": "dft", "energy_above_hull_meV_per_atom": 26, "magnetic_order": "none"}, "notes_on_the_results": {"notes": ["By Löwdin's projections, Ga's p orbital along the axis of Vzz holds 0.40 electrons, and the two across it 0.38 each on average. These counts move charge from anions to cations, so they compare only between sites with like neighbours, and to about 0.03 electron. In our tests an imbalance of under 0.2 electron followed the gradient poorly."]}, "run_times": {"this_property": ["r²SCAN single point with electric field gradients (10 atoms, 7×7×7 k-mesh): 18 s on 4 vCPUs (Intel Xeon).", "r²SCAN single point (10 atoms, 7×7×7 k-mesh): 29 s on 4 vCPUs (Intel Xeon).", "Together these used 3.1 vCPU-minutes."]}}